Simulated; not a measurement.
{"formula": "Sb2Se3", "space_group": "R-3c", "property": "band gap", "method": {"name": "HSE06, without phonons or spin–orbit coupling, but for the values that name the coupling", "program": "dft"}, "notes": ["HSE06's band edges were sought on its k-mesh, at points where the ground state's bands lie at or near their edges, and where its own levels pointed to a narrower gap. So a place that symmetry doesn't fix is usually taken from those bands, and is only rough.", "The change that spin–orbit coupling makes to the gap is from HSE06 made self-consistent with it.", "In our tests on 16 gaps under 4 eV, HSE06 with the coupling was 0.2 eV narrower than measured on average, and it can be 1 eV narrower in an ionic crystal.", "Coordinates of k are in the reciprocal axes of the conventional cell.", "The remaining notes are on the crystal's structure and ground state.", "The ground state's two gaps alone don't show whether spin–orbit coupling has inverted the bands."], "caution": "The crystal's structure or ground state is in some doubt; see the notes after the results.", "values": {"band_gap_eV": 0.34, "gap_type": "indirect", "valence_top_at": "near k = (0, 0, 0.56)", "conduction_bottom_at": "near k = (0, 0.31, 0.74)", "least_direct_gap_eV": 0.63, "least_direct_gap_at": "near k = (0, 0.01, 0.42)", "band_gap_with_spin_orbit_eV": 0.29, "least_direct_gap_with_spin_orbit_eV": 0.41}, "measured": ["Measured on Sb2Se3 (Pnma): band gap 1.2 eV (300 K).", "Measured on Sb2Se3 (phase not stated): band gap 1.2 eV (direct, approximate value).", "Measured on Sb2Se3 (orthorhombic, Pnma): smallest direct gap 1.17 eV (298 K).", "Measured on Sb2Se3 (phase not stated): smallest direct gap 1.17 eV (polycrystal, stoichiometric)."], "structure": {"cell": {"a": 7.324, "c": 19.223}, "sites": [["Sb", "12c", 0, 0, 0.1577], ["Se", "18e", 0.2922, 0, 0.25]], "relaxed_in": "r²SCAN+rVV10", "starting_structure": "a calculated one from the Alexandria database"}, "ground_state": {"method": "r²SCAN+rVV10", "program": "dft", "energy_above_hull_meV_per_atom": 115, "band_gap_eV": 0.11, "band_gap_with_spin_orbit_eV": 0.07, "magnetic_order": "none"}, "notes_on_the_results": {"notes": ["The remaining notes are on the crystal's structure and ground state.", "The crystal lies 115 meV per atom above another structure of this formula, a measured one (COD 1537807) in space group Pnma, whose strongest bonds, judged by their lengths, form chains."], "on_the_method": {"known_error": "In our tests on 27 semiconductors to which it gave under 1 eV, HSE06 missed the measured gap by 0.2 eV on average."}}, "run_times": {"this_property": ["HSE06 single point with band energies, 12 runs (10 atoms): from 24 s (3×3×3 k-mesh, bands at 5 k-points) to 53 s (4×4×4 k-mesh, bands at 11 k-points) on 16 vCPUs (AMD EPYC), summing to 7.8 min.", "HSE06+SOC single point with band energies, 5 runs (10 atoms, 50 k-points): from 2.9 min (bands at 3 k-points) to 3.9 min (bands at 11 k-points) on 32 vCPUs (AMD EPYC), summing to 18 min.", "Together these used 12 vCPU-hours."]}}